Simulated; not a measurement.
{"material": "amorphous Si₀.₆Zr₀.₄O₁.₄₅N₀.₃₆ on GaN", "family": "amorphous insulators on GaN and silicon carbide", "design": {"channel": "GaN", "host": "Si", "guest": "Zr", "share": 0.4, "nitrogen": 0.2}, "what": "band alignment of amorphous Si₀.₆Zr₀.₄O₁.₄₅N₀.₃₆ on GaN(0001)", "method": "The line-up is the mean of 10 stacks in r²SCAN, and the insulator's edges are the median of 6 vibrating cells in dielectric-dependent PBE0. All were quenched with the learned potential PET-MAD. The channel's edges are HSE06's, with spin–orbit coupling. The code is our DFT code, but for the channel's lattice and spin–orbit shift and the permittivity, which are VASP's. The interfaces are abrupt, with no interlayer. A stack has a gap if r²SCAN gives it over 0.3 eV at its one k-point. The others are averaged in, and the barriers are unsound if they are the majority. The optical permittivity is from r²SCAN in VASP.", "check_against_measurements": {"summary": "Barriers for holes were compared with 18 photoemission values from three groups, mostly of simple oxides on GaN. A change of insulator within one group's values was 0.63 eV off, against 1.03 eV for predicting no change, but among the metal oxides alone it was hardly better than predicting no change. Barriers for electrons failed the same check (1.6 eV off, no better than no change), and oxynitrides, the interface's own dipole and the other properties are unchecked.", "properties": {"barrier for holes": {"bar": "missed, with an error in a change of 0.63 eV, where 0.5 was allowed and predicting no change gives 1.03", "least_change_taken_as_resolved": "0.65 eV"}}, "failed": {"barrier for electrons": "an error in a change of 1.63 eV, against a bar of 0.50 and 1.60 for predicting no change"}}, "known_limit": "Against 12 measured cases on GaN and SiC, ten of this method's conduction edges were within about 0.8 eV, as often high as low. MgO's was about 3 eV too low, and that of an oxide of Al and Ti 1.5 eV too high. So a change in the barrier for electrons between insulators was no better than predicting none.", "caveats": ["By our own rule, a cell is partly crystallised if its cations' strongest Bragg peak is over half a perfect crystal's. Glassy ones have 0.15 to 0.4 of it, and some lie between.", "The hybrid's gaps of these glasses can miss those of real films by about 2 eV either way. Silica's is 9.9 eV against a measured 8.9 (Afanas'ev and Stesmans, 2000), and MgO's barriers on GaN are 2.3 eV for holes and 0.1 for electrons, against a measured 1.2 and 2.8 (Supardan and colleagues, 2019)."], "against_photoemission": "This very pair wasn't compared. In the check's SiO₂ on GaN, the barrier for holes is within 0.1 eV of the median of 2 series of measurements (whose values span 1.2 eV). Nitrogen moves the valence edge, and this design may miss by another amount.", "percent_of_stacks_with_a_gap": 90.0, "channel_gap_ev": 3.154, "values": {"electron_barrier_ev": 2.328, "hole_barrier_ev": 0.404, "insulator_gap_ev": 5.886, "density_g_cm3": 3.478, "optical_permittivity": 3.313}, "standard_errors_of_sampling": {"electron_barrier_ev": 0.2, "hole_barrier_ev": 0.187, "insulator_gap_ev": 0.174, "density_g_cm3": 0.056, "optical_permittivity": 0.051}, "partly_crystallised_but_counted_with_the_rest": {"stacks": "0 of 10", "cells_of_the_glass": "0 of 6"}, "definitions": "The barrier for holes is the channel's valence edge less the insulator's, and that for electrons is the insulator's conduction edge less the channel's. By our own rule, the glass's valence edge passes over one filled level for every 20 anions, which in oxides usually puts it 0.2 to 0.7 eV under the highest, and with nitrogen can put it further. Its conduction edge passes over up to as many empty levels that are spread over fewer than ten atoms.", "run_times": ["r²SCAN and HSE06 on the channel's crystal in our DFT code (4 atoms): 11 s on 16 vCPUs (Intel Xeon).", "melt, quench and vibrations of the glass with PET-MAD, 6 runs (113 atoms): 2,945 to 4,755 s each on 4 vCPUs (AMD EPYC).", "r²SCAN relaxation of the glass in our DFT code, 6 runs (113 atoms): 124 to 334 s each on 16 vCPUs (AMD EPYC, Intel Xeon).", "levels of the glass in our DFT code, once with HSE06 and twice with dielectric-dependent PBE0, 6 runs (113 atoms): 223 to 421 s each on 16 vCPUs (AMD EPYC, Intel Xeon).", "melt and quench of the insulator on the channel with PET-MAD, 10 runs (289 atoms): 1,328 to 1,519 s each on 16 vCPUs (AMD EPYC).", "r²SCAN relaxation of the stack in our DFT code, 10 runs (379 atoms): 303 to 977 s each on 16 vCPUs (AMD EPYC, Intel Xeon)."]}